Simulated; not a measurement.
{"formula": "Tl2CoMnCl6", "space_group": "P-1", "property": "effective masses", "method": {"name": "r²SCAN+U without spin–orbit coupling or phonons, as the bare bands' conductivity masses, averaged over each edge's carriers at 300 K", "program": "The DFT code and BoltzTraP2 26.3.1"}, "notes": ["A carrier's mass is the harmonic mean over directions.", "The distance to the next band is the least at one k-point, among the states within 0.1 eV of the edge.", "A density-of-states mass is that of one band with both spins which would hold as many carriers.", "The moments are held in their order, which a real crystal may have lost at 300 K. Another order, even of nearly the same energy, can halve or double a heavy mass.", "These masses can depend strongly on the U, and with the same U two codes differed by a quarter in one of our tests. Real carriers in such a crystal may hop as small polarons, which are left out.", "Coordinates of k are in the reciprocal axes of the conventional cell.", "The remaining notes are on the crystal's structure and ground state.", "In our tests on five chlorides and bromides, the gap in r²SCAN with a U was up to 1.5 eV too narrow.", "r²SCAN+U can choose the wrong magnetic order, or give one to a crystal that really has none."], "caution": "Some of these results are doubtful; see the notes after them.", "structure": {"cell": {"a": 6.964, "b": 6.993, "c": 7.003, "alpha": 119.92, "beta": 119.38, "gamma": 90.03}, "sites": [["Tl", "2i", 0.2499, 0.7481, 0.5], ["Co", "1a", 0, 0, 0], ["Mn", "1e", 0.5, 0.5, 0], ["Cl", "2i", 0.2103, 0.269, 0.9865], ["Cl", "2i", 0.2479, 0.2617, 0.4933], ["Cl", "2i", 0.2822, 0.7891, 0.0149]], "relaxed_in": "r²SCAN+U (U = 2.3 eV on Co and 1.7 eV on Mn)", "starting_structure": "a calculated one from the Alexandria database"}, "values": {"electron_mass_mₑ": 17, "electron_masses_by_direction_mₑ": {"at 10° from [1−11]": 14, "at 6° from [111]": 15, "at 12° from [1−1−1]": 30}, "electron_density_of_states_mass_mₑ": 7.7, "effective_density_of_conduction_states_at_300_K_per_cm3": 5.4e+20, "conduction_bottom_at": "Γ", "distance_to_the_next_conduction_band_of_its_spin_eV": 0.09, "distance_to_the_conduction_bottom_of_the_other_spin_eV": 1.38, "hole_mass_mₑ": 4.6, "hole_masses_by_direction_mₑ": {"at 8° from [1−1−1]": 3.5, "at 7° from [111]": 4.4, "at 14° from [1−11]": 7.5}, "hole_density_of_states_mass_mₑ": 7.7, "effective_density_of_valence_states_at_300_K_per_cm3": 5.4e+20, "valence_top_at": "near k = (0.38, 0.39, −0.53)", "distance_to_the_next_valence_band_of_its_spin_eV": 0.0, "distance_to_the_valence_top_of_the_other_spin_eV": 0.2}, "ground_state": {"method": "r²SCAN+U", "program": "dft", "energy_above_hull_meV_per_atom": 16, "magnetic_order": "ferrimagnetic"}, "notes_on_the_results": {"notes": ["HSE06 puts the valence top near k = (0.15, −0.69, 0.29), so the holes' masses may differ from these.", "A check of the slopes at some points suggests that the interpolation makes the holes about 7% too light."], "on_the_method": {"known_error": "We have no test on magnets or on bands as narrow as its electrons' and holes', whose masses depend strongly on the functional and the U, and whose real carriers often hop as small polarons."}}, "run_times": {"this_property": ["r²SCAN+U single point with band energies, 6 runs (10 atoms, 210 k-points, spin-polarised): from 22 s (bands at 1 k-point) to 74 s (bands at 301 k-points) on 16 vCPUs (Intel Xeon), summing to 5.1 min.", "BoltzTraP2, band interpolation and Boltzmann transport (10 atoms, 10 bands, 636 irreducible k-points): 15 s on 4 vCPUs (AMD EPYC).", "Together these used 82 vCPU-minutes."]}}